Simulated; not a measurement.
{"formula": "Ag8SiS6", "space_group": "Pna2_1", "property": "each d shell's own U and V, and the gap and moments with them", "method": {"name": "linear response for U and V, starting from the crystal as relaxed in r²SCAN", "program": "dft", "settings": {"element": "Ag"}, "run_in": "PBEsol+U+V", "as_run": ["Linear response in the DFT code, in PBEsol, gives this crystal no U. Ag has a full d shell, with every orbital at least 95% filled, and a full shell barely responds to a shift of its levels, so that a U from it would mean nothing."], "in_general": "U, the repulsion within a d shell, and V, that with the ligands' p shells, come from their occupations' response to shifted levels, self-consistently in PBEsol, on the ground state's structure and magnetic order. A U belongs to its functional and orbitals, here the 2+ ions'. Gaps missed measured ones by 0.7 eV on average. A 3d oxide's valence top can be falsely O p, as in LiCoO₂. The DFT code calculates the states, their responses and each U and V. Our own scripts take means, gaps and orbitals' shares from its outputs, and the middle of any V that it gives only as a range."}, "values": {"mean_U_by_linear_response_in_eV": null, "mean_V_to_the_ligands_by_linear_response_in_eV": null, "band_gap_by_PBEsol+U+V_in_eV": null, "largest_moment_of_an_atom_by_PBEsol+U+V_in_μB": null, "d_share_of_the_valence-band_top_by_PBEsol+U+V_in_%": null}, "structure": {"cell": {"a": 15.084, "b": 7.463, "c": 10.571}, "sites": [["Ag", "4a", 0.0125, 0.0155, 0], ["Ag", "4a", 0.0611, 0.2333, 0.2249], ["Ag", "4a", 0.0684, 0.5717, 0.9063], ["Ag", "4a", 0.0888, 0.607, 0.5813], ["Ag", "4a", 0.1325, 0.2682, 0.7569], ["Ag", "4a", 0.2243, 1.0028, 0.9708], ["Ag", "4a", 0.2308, 0.8765, 0.5767], ["Ag", "4a", 0.2404, 0.6299, 0.7915], ["Si", "4a", 0.1233, 0.732, 0.2378], ["S", "4a", 0.0075, 0.7275, 0.1214], ["S", "4a", 0.1137, 0.8259, 0.7559], ["S", "4a", 0.1214, 0.502, 0.3589], ["S", "4a", 0.1204, 0.269, -0.0058], ["S", "4a", 0.1275, 0.9642, 0.3579], ["S", "4a", 0.236, 0.728, 0.1166]], "relaxed_in": "r²SCAN", "starting_structure": "a measured one from the Crystallography Open Database"}, "notes_on_the_results": {"notes": ["Linear response in the DFT code, in PBEsol, gives this crystal no U. Ag has a full d shell, with every orbital at least 95% filled, and a full shell barely responds to a shift of its levels, so that a U from it would mean nothing."]}, "run_times": {"this_calculation": ["PBEsol+U+V ground state (60 atoms, 4 k-points): 41 s on 60 vCPUs (AMD EPYC)."]}}